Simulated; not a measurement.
{"formula": "CsB9H14", "space_group": "P-1", "property": "refractive index and optical absorption", "method": {"name": "r²SCAN by independent particles, moved to HSE06's gap, without excitons, local fields, phonons or spin–orbit coupling", "program": "dft", "known_error": "In our tests on 54 crystals with direct gaps over 1.2 eV, it missed the refractive index measured below the gap by 3% on average, while Abbe numbers were about a quarter too high, and absorption near the edge was often only half the measured."}, "notes": ["Coordinates of k are in the reciprocal axes of the conventional cell.", "The remaining notes are on the crystal's structure and ground state.", "The gap in r²SCAN is typically 20 to 30% too narrow, by our tests."], "caution": "Some of these results are doubtful; see the notes after them.", "structure": {"cell": {"a": 5.712, "b": 8.793, "c": 9.81, "alpha": 87.49, "beta": 83.44, "gamma": 81.67}, "sites": [["Cs", "2i", 0.0881, 0.2812, 0.2849], ["B", "2i", 0.1123, 0.1408, 0.7716], ["B", "2i", 0.139, 0.3151, 0.8522], ["B", "2i", 0.177, 0.3044, 0.6692], ["B", "2i", 0.2567, 0.1296, 0.9186], ["B", "2i", 0.2837, 0.1141, 0.6152], ["B", "2i", 0.3504, 0.9953, 0.7702], ["B", "2i", 0.3822, 0.3849, 0.7528], ["B", "2i", 0.4063, 0.296, 0.9178], ["B", "2i", 0.466, 0.2753, 0.5812], ["H", "2i", 0.0308, 0.6054, 0.0945], ["H", "2i", 0.0344, 0.3855, 0.6085], ["H", "2i", 0.079, 0.9007, 0.2208], ["H", "2i", 0.18, 0.0815, 0.0273], ["H", "2i", 0.1987, 0.0683, 0.5218], ["H", "2i", 0.2951, 0.8683, 0.7857], ["H", "2i", 0.3378, 0.7326, 0.3824], ["H", "2i", 0.4171, 0.5154, 0.7405], ["H", "2i", 0.4299, 0.6882, 0.183], ["H", "2i", 0.4506, 0.3592, 0.0142], ["H", "2i", 0.4403, 0.0029, 0.2319], ["H", "2i", 0.4612, 0.3362, 0.4698], ["H", "2i", 0.482, 0.1474, 0.9281], ["H", "2i", 0.4918, 0.8812, 0.4193]], "relaxed_in": "r²SCAN", "starting_structure": "a calculated one from the Materials Project"}, "values": {"refractive_index_at_long_wavelengths": 1.75, "electronic_permittivity": 3.07, "refractive_index_at_589_nm": 1.78, "refractive_index_at_589_nm_by_polarisation": {"at 17° from a": 1.73, "at 20° from b": 1.8, "at 23° from c": 1.83}, "birefringence_at_long_wavelengths": 0.082, "birefringence_at_589_nm": 0.1, "abbe_number": 32, "onset_of_direct_absorption_at_1_per_μm_eV": 4.74, "onset_above_band_gap_eV": 0.02, "onset_of_direct_absorption_at_10_per_μm_eV": 4.77, "direct_absorption_at_589_nm_per_μm": 0, "efficiency_of_an_ideal_solar_cell_0.5_μm_thick_by_direct_absorption_percent": 0.0}, "ground_state": {"method": "r²SCAN", "program": "dft", "energy_above_hull_meV_per_atom": 71, "magnetic_order": "none"}, "notes_on_the_results": {"notes": ["Every transition is moved up by 0.65 eV, which makes the least direct gap 4.74 eV, as in HSE06. That is also its band gap, to within 0.02 eV.", "The transition across r²SCAN's least direct gap, at the zone-boundary point k = (0.5, 0.5, 0), is weak: its Kane energy 2|p|²/m is 0.49 eV, as a mean over polarisations. That is summed over the 2 transitions within about 0.03 eV of the lowest. The first transition at that point whose mean Kane energy is 1 eV or more lies 1.23 eV higher. But absorption is strong just above that gap, so the transition across the least direct gap doesn't describe the edge.", "Some polarisation reaches 1 per μm at 4.74 eV, but from 5.40 to 5.86 eV none does, and only at 5.97 eV do they all. The first polarisation lies at 28° from c and the last at 32° from a, 44° apart. In between, the strongest absorption falls back to 0.00 per μm, at 5.52 eV.", "Up to 12 eV, the mean ε₂, smoothed by 0.1 eV, has 5 peaks, of which the lowest in energy and the most prominent are 1.6 at 5.0 eV, 2.1 at 6.1 eV, 2.0 at 6.5 eV and 4.6 at 10.3 eV.", "A weaker band lies below the main absorption, and the onset at 1 per μm may be either's.", "The onsets share the error of HSE06's gap. In our tests on crystals other than halides to which it gave 4 to 6 eV, HSE06 missed 14 measured band gaps by 0.4 eV on average, nearly always too narrow, and 28 edges of absorption by as much, either way."]}, "run_times": {"this_property": ["HSE06 single point with band energies (48 atoms, 12 k-points, bands at 6 k-points): 22 s on 16 vCPUs (AMD EPYC).", "r²SCAN single point with independent-particle optics (48 atoms, 40 k-points, 167 bands, k·p interpolation between the k-points): 29 s on 16 vCPUs (AMD EPYC).", "r²SCAN single point with independent-particle optics (48 atoms, 40 k-points, 1 k-point for the optics, 73 empty bands): 17 s on 16 vCPUs (AMD EPYC).", "Together these used 18 vCPU-minutes."]}}